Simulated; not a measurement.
{"formula": "Sr2MgSbAs", "space_group": "Cmc2_1", "property": "Bader charges", "method": {"name": "r²SCAN+rVV10, with Bader's analysis of the density", "program": "our DFT code", "known_error": "In our tests on over 100 crystals, our DFT code's and VASP's mean charges of an element differed by 0.01 e in the median, and by about 0.3 e at most, in perchlorates, where our DFT code's match a calculation with all the electrons."}, "notes": ["Sites are numbered by element in the order of the structure's list, and are given only where an element's atoms differ by 0.05 e or more.", "A Bader charge is not an oxidation state: in a salt it's usually smaller, and in an alloy it also counts how the atoms share the space.", "Our own script averages the atoms' charges, and gives any maximum of the density on a bond between two like atoms of a non-metal or metalloid to those atoms.", "The values leave out spin–orbit coupling.", "The remaining notes are on the crystal's structure and ground state.", "The gap in r²SCAN+rVV10 is typically 20 to 30% too narrow, by our tests."], "values": {"mean_charges_e": {"Sr": 1.41, "Mg": 1.53, "Sb": -2.14, "As": -2.2}, "charges_of_unlike_sites_e": {"Sr1": 1.38, "Sr2": 1.44}, "mean_basin_volumes_Å3": {"Sr": 21.6, "Mg": 7.8, "Sb": 53.8, "As": 51.1}}, "structure": {"cell": {"a": 4.555, "b": 17.025, "c": 8.041}, "sites": [["Sr", "4a", 0, 0.0393, 0], ["Sr", "4a", 0, 0.2129, 0.3603], ["Mg", "4a", 0, 0.403, 0.1572], ["Sb", "4a", 0, 0.4332, 0.7966], ["As", "4a", 0, 0.1697, 0.7377]], "relaxed_in": "r²SCAN+rVV10", "starting_structure": "a calculated one from the Open Quantum Materials Database"}, "ground_state": {"method": "r²SCAN+rVV10", "program": "our DFT code", "energy_above_hull_meV_per_atom": 5, "magnetic_order": "none"}, "run_times": {"this_property": ["Our DFT code, r²SCAN+rVV10 single point with Bader charges (10 atoms, 144 k-points): 33 s on 4 vCPUs (AMD EPYC)."]}}